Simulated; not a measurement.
{"formula": "Rb2Pb3O6", "space_group": "C2/m", "property": "orbital make-up of the electronic states", "method": {"name": "r²SCAN, with Löwdin's projections of the states", "program": "our DFT code", "known_error": "In our tests on 61 crystals, our DFT code and VASP agreed within 0.05 eV on a centre and 1 point on a share nine times in ten, but another choice of orbitals often changes a share by 10 to 60% of itself, and typically moves a centre by 0.1 eV, or by 0.3 for an early metal's d and 0.7 for a metal's p."}, "notes": ["Our DFT code projects the states on free atoms' orbitals, made orthogonal by Löwdin's method, and our own script averages over energy, so counts and shares are approximate.", "A shell's centre is the mean energy of the middle 80% of its filled states, over all its element's atoms, and its marks are the means around their 10% and 90% points. Its count includes its share of the bonds, so a formally empty shell has one too.", "What a shell has below the lowest energy that is counted, as in the 2s bands of N, O and F, is left out, so its count can be short.", "Energies are from the valence-band top, and states are counted down to −12 eV, or −17 for Rb 4p and Pb 6s. A shell may have gaps between its marks, so its centre is a mean and needn't be a level. Weight in a distant band can pull a mark far out, and the centre too.", "The shares of the highest filled and the lowest empty state are means over any states that are degenerate with them. Those within 0.3 eV can differ, since a flatter band nearby can outweigh that state.", "The rest of the states lies in shells that aren't named, such as most elements' outer s, or in no orbital, as between the atoms. Most metals' empty p shells aren't projected on, so their neighbours' counts and shares take in part of that weight.", "These states are calculated without spin–orbit coupling, which would split Pb 6p and Rb 4p.", "The remaining notes are on the crystal's structure and ground state.", "The gap in r²SCAN is typically 20 to 30% too narrow, by our tests."], "values": {"filled_shells": {"Rb 4p": {"electrons_per_atom": 6.0, "centre_eV": -10.57, "lower_mark_eV": -11.1, "upper_mark_eV": -10.2}, "Pb 6s": {"electrons_per_atom": 1.3, "centre_eV": -7.09, "lower_mark_eV": -8.1, "upper_mark_eV": -2.4}, "Pb 6p": {"electrons_per_atom": 0.9, "centre_eV": -3.6, "lower_mark_eV": -4.9, "upper_mark_eV": -2.4}, "O 2p": {"electrons_per_atom": 5.0, "centre_eV": -2.48, "lower_mark_eV": -5.2, "upper_mark_eV": -1.2}}, "shares_within_0.3_eV_of_the_valence_band_top_percent": {"O 2p": 73, "Pb 6s": 22, "the rest": 5}, "shares_within_0.3_eV_of_the_conduction_band_bottom_percent": {"O 2p": 54, "Pb 6s": 33, "Pb 6p": 1, "the rest": 11}, "shares_of_the_highest_filled_state_percent": {"O 2p": 73, "Pb 6s": 23, "the rest": 3}, "shares_of_the_lowest_empty_state_percent": {"O 2p": 53, "Pb 6s": 32, "Pb 6p": 1, "the rest": 14}}, "structure": {"cell": {"a": 5.974, "b": 10.471, "c": 6.899, "beta": 105.36}, "sites": [["Rb", "4g", 0, 0.1619, 0], ["Pb", "2c", 0, 0, 0.5], ["Pb", "4h", 0, 0.3351, 0.5], ["O", "4i", 0.3152, 0, 0.3227], ["O", "8j", 0.2349, 0.1882, 0.6767]], "relaxed_in": "r²SCAN", "starting_structure": "a calculated one from the Alexandria database"}, "ground_state": {"method": "r²SCAN", "program": "our DFT code", "energy_above_hull_meV_per_atom": 56, "magnetic_order": "none"}, "notes_on_the_results": {"notes": ["The highest energy at which Rb 4p holds most of the states is −10.10 eV, and the next band begins 1.70 eV above that."]}, "run_times": {"this_property": ["Our DFT code, r²SCAN single point with density of states (11 atoms, 100 k-points, 1,089-point k-mesh for the density of states): 24 s on 16 vCPUs (Intel Xeon)."]}}